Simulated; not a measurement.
{"formula": "TiFePtAl", "space_group": "F-43m", "property": "magnetic ground state among collinear orders", "method": {"name": "r²SCAN", "program": "dft", "known_error": "On metals of V to Ni other than oxides and halides in our tests, it told rightly whether a magnet has a net moment or is an antiferromagnet in 82 of 96, made strong magnets' net moments 14% too large on average, and gave moments to 13 of 22 that have no magnetic order. Its competing phases and elements may have used any of our builds. Put on one zero, their energies agreed within 0.13 meV per atom in nine of ten, but about one magnetic run in fifty ended in another state."}, "notes": ["The moments are spins alone, and a site's is that within a sphere whose radius is about 0.4 of its atom's shortest bond.", "The values with spin–orbit coupling rest on a further run, with no atom moved and the spins started along c. All the others leave it out.", "Plain r²SCAN's moments in the antiferromagnetic metals that we tested were about right where the measured ones are large, but 1 to 2 μB too high where those are about 2 μB or less. Plain r²SCAN also gives moments, small or large, to many metals that have no magnetic order."], "caution": "Some of these results are doubtful; see the notes after them.", "values": {"magnetic_order": "antiferromagnetic", "kind_of_order_is_decided_in_this_method": true, "net_moment_μB_per_formula_unit": 0.0, "site_moments_μB": {"Fe": [1.96, -1.96], "Pt": [0.07, -0.07]}, "with_spin_orbit": {"sizes_of_spin_moments_μB": {"Fe": 1.97}}, "without_it_on_the_same_k_points": {"sizes_of_spin_moments_μB": {"Fe": 1.96}}, "list_of_orders": [{"order": "the ground state's order (spins opposed in 2/3 of the Fe–Fe pairs at 4.28 Å and none at 6.05 Å)", "energy_meV_per_magnetic_atom": -82}, {"order": "spins opposed in 2/3 of the Fe–Fe pairs at 4.28 Å and 1/3 at 6.05 Å", "energy_meV_per_magnetic_atom": -26}, {"order": "parallel spins", "energy_meV_per_magnetic_atom": 0}, {"order": "spins opposed in half of the Fe–Fe pairs at 4.28 Å and all at 6.05 Å", "energy_meV_per_magnetic_atom": 120}]}, "structure": {"cell": {"a": 6.058}, "sites": [["Ti", "4a", 0, 0, 0], ["Fe", "4c", 0.25, 0.25, 0.25], ["Pt", "4d", 0.75, 0.75, 0.75], ["Al", "4b", 0.5, 0.5, 0.5]], "relaxed_in": "r²SCAN", "starting_structure": "a calculated one from the Open Quantum Materials Database"}, "ground_state": {"method": "r²SCAN", "program": "dft", "energy_above_hull_meV_per_atom": 0}, "notes_on_the_results": {"notes": ["By their coarse meshes of k-points, the list's energies can be several meV off.", "Spins are opposed in 2/3 of the Fe–Fe pairs at 4.28 Å and in none at 6.06 Å. The spins form alternating (100) layers, 3.0 Å apart.", "This is the lowest state found from nine collinear starts. The list's distances and energies, per Fe, are from rougher runs with fewer k-points, on the structure relaxed from parallel spins. With the two compared states relaxed and with the full k-points, this state lies 85 meV per Fe below parallel spins. The list leaves out the state without moments, which lies at +486."]}}